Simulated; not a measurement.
{"material": "Sr₀.₅Pb₀.₅Hf₀.₅Ti₀.₅O₃/Y₀.₅Bi₀.₅ScO₃ on KTaO₃(001)", "family": "junctions of perovskite oxides", "design": {"substrate": "KTaO3", "face": "001", "first": "Sr0.5Pb0.5Hf0.5Ti0.5O3", "second": "Y0.5Bi0.5ScO3"}, "junction": "Sr₀.₅Pb₀.₅Hf₀.₅Ti₀.₅O₃/Y₀.₅Bi₀.₅ScO₃ on KTaO₃(001)", "structure": "perovskite", "substrate": "KTaO₃", "face": "(001)", "method": {"program": "dft", "version": "0.2.0 for most permittivities and relaxations of superlattices", "settings": "PAW at 520 eV. Each layer is relaxed in r²SCAN as a strained bulk crystal. Its band edges are those of a dielectric-dependent hybrid, which is PBE0 with its share of exact exchange set once to the inverse of the layer's electronic permittivity in r²SCAN. r²SCAN adds the shifts from a finer k-mesh and from spin–orbit coupling. The potentials at the atoms of an r²SCAN superlattice line up the two layers, whose middles are held while the interfaces relax, and the barriers are the mean of its two interfaces'."}, "check_against_measurements": {"summary": "The barrier for holes was compared with five measured junctions (Schafranek et al., 2011; Treske et al., 2015; Baniecki et al., 2017; Kim et al., 2019; Hoffmann et al., 2026), which are too few for a verdict. Two of the five are photoemission values that their authors think 0.3 and 0.4 eV too small, and two more junctions were left out since laboratories disagree. Its mean error was 0.58 eV in a value, more than the measured values' mean size of 0.34 eV, and 0.43 eV in a change between two junctions, which beats predicting no change (0.73 eV) only through one of the five. Two barriers calculated as 1.1 eV were measured as 0.16 and 0.30 eV, and one calculated as −0.54 eV as 0.15 eV. HSE06, which hadn't been chosen beforehand, did better on the same five, with 0.37 eV in a value and 0.16 eV in a change. The barrier for electrons did worse than predicting no change, with a mean error of 1.2 eV on six junctions, whose values were derived from valence offsets and gaps, or from tunnelling fits that their authors call underestimates (Kim et al., 2017 and 2019; Cho et al., 2021). Alloys and the gaps are unchecked.", "properties": {"barrier for holes": {"bar": "missed, with too few cases, an error in a change of 0.43 eV, against a bar of 0.35 and 0.73 for predicting no change, and an error in a value of 0.58 eV, against a bar of 0.17", "least_change_taken_as_resolved": "0.75 eV"}}, "failed": {"barrier for electrons": "an error in a change of 0.83 eV, against a bar of 0.13 and 0.27 for predicting no change"}}, "warnings": "An alloy is one small ordered cell, the interfaces are undoped, and the atoms don't vibrate. Whether a layer could be grown, or would relax its strain, separate or take another structure, is untested. Each bulk layer keeps a centre of inversion, so a ferroelectric is calculated unpolarised. The superlattice's free planes can polarise. In five junctions with a titanate, barring their moves in the plane changed the r²SCAN line-up by up to 0.05 eV. Relaxed in the DFT code's r²SCAN, eleven alloys' lattice constants lay from 0.1% below to 0.8% above the interpolated ones, so an alloy's strains can be out by that much. Two B cations in equal amounts are in rock-salt order, whose gap may be far from a random alloy's. The layers share an AO plane at one interface and a BO₂ plane at the other, and the barriers are the mean of the two. Those planes leave no charge even where the cations' valences differ, so any electron gas is left out.", "definitions": "The barrier for electrons is the second layer's conduction edge less the first's, and that for holes is the first's valence edge less the second's. Of the four methods, the last is the result, and the only one that the check against measurements speaks of. The substrate only sets the lattice in the plane. Strain is positive under tension, against a lattice that in an alloy is interpolated linearly between calculated ones.", "barriers_from_the_first_layer_into_the_second_eV": {"r²SCAN": {"electrons": 1.621, "holes": -0.374}, "HSE06": {"electrons": 1.473, "holes": -0.324}, "dielectric-dependent hybrid": {"electrons": 1.548, "holes": -0.247}, "that hybrid with spin–orbit coupling": {"electrons": 0.965, "holes": -0.239}}, "calculated_alignment": "staggered (type II)", "layers": [{"material": "Sr₀.₅Pb₀.₅Hf₀.₅Ti₀.₅O₃", "is_an_ordered_model_of_an_alloy": true, "strains_along_the_cell_vectors_in_the_plane_percent": [-0.48, -0.48], "principal_strains_in_the_plane_percent": [-0.48, -0.48], "strain_along_the_growth_percent": 0.79, "mean_bonds_A": {"Hf–O": 2.074, "Ti–O": 1.968}, "mean_B_O_B_angles_degrees": {"in the plane": 163.3, "across the plane": 169.4}, "electronic_permittivity_r2scan": 5.6, "share_of_exact_exchange": 0.178, "orbitals_of_the_edges_r2scan": {"valence": {"O 2p": 0.758, "Pb 6s": 0.238}, "conduction": {"O 2p": 0.022, "Hf 5d": 0.197, "Ti 3d": 0.763, "Pb 6p": 0.017}}, "gap_eV": {"r²SCAN": 2.5, "HSE06": 3.368, "dielectric-dependent hybrid": 3.508, "that hybrid with spin–orbit coupling": 3.473}, "structure_before_relaxing_A": {"symbols": ["O", "O", "O", "O", "O", "O", "O", "O", "O", "O", "O", "O", "Hf", "Ti", "Ti", "Hf", "Sr", "Pb", "Sr", "Pb"], "cell": [[5.643, 0.0, 0.0], [0.0, 5.643, 0.0], [0.0, 0.0, 8.041999]], "positions": [[1.269675, 1.551825, -0.20104], [4.091175, 1.269675, 0.20104], [1.551825, 4.373325, -0.20104], [4.373325, 4.091175, 0.20104], [0.282164, 0.0, 2.0105], [2.539336, 2.8215, 2.0105], [1.551825, 1.269675, 4.222039], [4.373325, 1.551825, 3.81996], [1.269675, 4.091175, 4.222039], [4.091175, 4.373325, 3.81996], [-0.282164, 0.0, 6.031499], [3.103664, 2.8215, 6.031499], [0.0, 0.0, 0.0], [2.8215, 2.8215, 0.0], [0.0, 0.0, 4.021], [2.8215, 2.8215, 4.021], [2.8215, 0.0, 2.0105], [0.0, 2.8215, 2.0105], [2.8215, 0.0, 6.031499], [0.0, 2.8215, 6.031499]]}, "structure_after_relaxing_A": {"symbols": ["O", "O", "O", "O", "O", "O", "O", "O", "O", "O", "O", "O", "Hf", "Ti", "Ti", "Hf", "Sr", "Pb", "Sr", "Pb"], "cell": [[5.643, 0.0, 0.0], [0.0, 5.643, 0.0], [-0.008065, -0.046578, 8.082725]], "positions": [[1.258388, 1.587866, 8.061154], [3.984979, 1.239515, 0.150606], [1.649956, 4.356907, 7.932119], [4.376547, 4.008556, 0.021571], [0.13018, -0.148195, 2.070196], [2.674753, 2.925977, 1.969399], [1.570775, 1.146951, 4.055172], [4.431681, 1.511671, 3.870464], [1.203254, 4.084751, 4.212261], [4.06416, 4.449471, 4.027553], [5.504754, 0.101617, 6.012529], [2.960182, 2.670446, 6.113326], [-0.0, -0.0, 0.0], [2.8215, 2.8215, 0.0], [-0.004033, -0.023289, 4.041363], [2.817467, 2.798211, 4.041363], [2.815767, -0.021334, 2.034458], [0.035775, 2.857707, 2.009481], [2.819167, -0.025244, 6.048267], [-0.04384, 2.738715, 6.073244]]}}, {"material": "Y₀.₅Bi₀.₅ScO₃", "is_an_ordered_model_of_an_alloy": true, "strains_along_the_cell_vectors_in_the_plane_percent": [0.12, 0.12], "principal_strains_in_the_plane_percent": [0.12, 0.12], "strain_along_the_growth_percent": -0.18, "mean_bonds_A": {"Sc–O": 2.111}, "mean_B_O_B_angles_degrees": {"in the plane": 142.5, "across the plane": 139.8}, "electronic_permittivity_r2scan": 5.16, "share_of_exact_exchange": 0.194, "orbitals_of_the_edges_r2scan": {"valence": {"O 2p": 0.823, "Bi 6s": 0.171}, "conduction": {"O 2s": 0.056, "O 2p": 0.095, "Sc 4s": 0.007, "Sc 3d": 0.357, "Y 4d": 0.122, "Bi 6p": 0.359}}, "gap_eV": {"r²SCAN": 3.747, "HSE06": 4.516, "dielectric-dependent hybrid": 4.809, "that hybrid with spin–orbit coupling": 4.199}, "structure_before_relaxing_A": {"symbols": ["O", "O", "O", "O", "O", "O", "O", "O", "O", "O", "O", "O", "Sc", "Sc", "Sc", "Sc", "Y", "Bi", "Y", "Bi"], "cell": [[5.643, 0.0, 0.0], [0.0, 5.643, 0.0], [0.0, 0.0, 7.964067]], "positions": [[1.269675, 1.551825, -0.199114], [4.091175, 1.269675, 0.199114], [1.551825, 4.373325, -0.199114], [4.373325, 4.091175, 0.199114], [0.282132, 0.0, 1.991017], [2.539368, 2.8215, 1.991017], [1.269675, 1.551825, 4.181148], [4.091175, 1.269675, 3.782919], [1.551825, 4.373325, 4.181148], [4.373325, 4.091175, 3.782919], [-0.282132, 0.0, 5.97305], [3.103632, 2.8215, 5.97305], [0.0, 0.0, 0.0], [2.8215, 2.8215, 0.0], [0.0, 0.0, 3.982033], [2.8215, 2.8215, 3.982033], [2.8215, 0.0, 1.991017], [0.0, 2.8215, 1.991017], [2.8215, 0.0, 5.97305], [0.0, 2.8215, 5.97305]]}, "structure_after_relaxing_A": {"symbols": ["O", "O", "O", "O", "O", "O", "O", "O", "O", "O", "O", "O", "Sc", "Sc", "Sc", "Sc", "Y", "Bi", "Y", "Bi"], "cell": [[5.643, 0.0, 0.0], [0.0, 5.643, 0.0], [0.0, 0.0, 7.956051]], "positions": [[1.124785, 1.697069, 7.430091], [3.865414, 1.060562, 0.469995], [1.777586, 4.582438, 7.486056], [4.518215, 3.945931, 0.52596], [0.710703, 0.172646, 1.989013], [2.165961, 3.127188, 1.989013], [1.124785, 1.697069, 4.503986], [3.865414, 1.060562, 3.50803], [1.777586, 4.582438, 4.448021], [4.518215, 3.945931, 3.452065], [4.932297, -0.172646, 5.967038], [3.477039, 2.515812, 5.967038], [0.0, 0.0, 0.0], [2.8215, 2.8215, 0.0], [0.0, 0.0, 3.978026], [2.8215, 2.8215, 3.978026], [2.88206, -0.291757, 1.989013], [-0.080064, 2.603596, 1.989013], [2.76094, 0.291757, 5.967038], [0.080064, 3.039404, 5.967038]]}}], "superlattice": {"thicknesses_A": {"Sr₀.₅Pb₀.₅Hf₀.₅Ti₀.₅O₃": 22.2, "Y₀.₅Bi₀.₅ScO₃": 25.9}, "atoms_held": [1, 3, 6, 8, 11, 14, 17, 20, 23, 26, 29, 31, 34, 36, 39, 42, 45, 48, 51, 53, 56, 59, 63, 66, 70, 73, 76, 79, 82, 85, 89, 92, 95, 98, 102, 105, 108, 111, 115, 118], "structure_before_relaxing_A": {"symbols": ["O", "O", "O", "O", "O", "O", "O", "O", "O", "O", "O", "O", "O", "O", "O", "O", "O", "O", "O", "O", "O", "O", "O", "O", "O", "O", "O", "O", "O", "O", "O", "O", "O", "Hf", "Hf", "Hf", "Ti", "Ti", "Ti", "Ti", "Ti", "Hf", "Hf", "Hf", "Sr", "Sr", "Sr", "Pb", "Pb", "Pb", "Sr", "Sr", "Pb", "Pb", "Pb", "O", "O", "O", "O", "O", "O", "O", "O", "O", "O", "O", "O", "O", "O", "O", "O", "O", "O", "O", "O", "O", "O", "O", "O", "O", "O", "O", "O", "O", "O", "O", "O", "O", "O", "O", "O", "O", "O", "O", "Sc", "Sc", "Sc", "Sc", "Sc", "Sc", "Sc", "Sc", "Sc", "Sc", "Sc", "Sc", "Sc", "Y", "Y", "Y", "Bi", "Bi", "Bi", "Y", "Y", "Y", "Y", "Bi", "Bi", "Bi"], "cell": [[5.643, 0.0, 0.0], [0.0, 5.643, 0.0], [-0.022179, -0.12809, 48.08466]], "positions": [[1.244274, 1.506354, 48.063088], [1.258388, 1.587866, 8.061154], [1.250323, 1.541288, 16.143879], [3.976914, 1.192937, 8.233331], [3.968849, 1.146359, 16.316056], [1.635842, 4.275395, 47.934053], [1.649956, 4.356907, 7.932119], [1.641891, 4.310329, 16.014844], [4.368482, 3.961978, 8.104296], [4.360417, 3.9154, 16.187021], [0.13018, 5.494805, 2.070196], [0.122115, 5.448227, 10.152921], [0.11405, 5.401649, 18.235646], [2.674753, 2.925977, 1.969399], [2.666688, 2.879399, 10.052124], [2.658623, 2.832821, 18.134849], [1.570775, 1.146951, 4.055172], [1.56271, 1.100373, 12.137897], [1.554645, 1.053795, 20.220622], [4.431681, 1.511671, 3.870464], [4.423616, 1.465093, 11.953189], [4.415551, 1.418515, 20.035914], [1.203254, 4.084751, 4.212261], [1.195189, 4.038173, 12.294986], [1.187124, 3.991595, 20.377711], [4.06416, 4.449471, 4.027553], [4.056095, 4.402893, 12.110278], [4.04803, 4.356315, 20.193003], [5.504754, 0.101617, 6.012529], [5.496689, 0.055039, 14.095254], [2.960182, 2.670446, 6.113326], [2.952117, 2.623868, 14.196051], [2.944052, 2.57729, 22.278776], [0.0, -0.0, -0.0], [5.634935, 5.596422, 8.082725], [5.62687, 5.549844, 16.16545], [2.813435, 2.774922, 8.082725], [2.80537, 2.728344, 16.16545], [5.638967, 5.619711, 4.041363], [5.630902, 5.573133, 12.124088], [5.622837, 5.526555, 20.206813], [2.817467, 2.798211, 4.041363], [2.809402, 2.751633, 12.124088], [2.801337, 2.705055, 20.206813], [2.815767, 5.621666, 2.034458], [2.807702, 5.575088, 10.117183], [2.799637, 5.52851, 18.199908], [0.035775, 2.857707, 2.009481], [0.02771, 2.811129, 10.092206], [0.019645, 2.764551, 18.174931], [2.819167, 5.617756, 6.048267], [2.811102, 5.571178, 14.130992], [5.59916, 2.738715, 6.073244], [5.591095, 2.692137, 14.155969], [5.58303, 2.645559, 22.238694], [1.102606, 1.56898, 23.690546], [1.102606, 1.56898, 31.646597], [1.102606, 1.56898, 39.602648], [3.843235, 0.932472, 24.686501], [3.843235, 0.932473, 32.642552], [3.843235, 0.932472, 40.598603], [3.865414, 1.060562, 0.469995], [1.755407, 4.454348, 23.746511], [1.755407, 4.454348, 31.702562], [1.755407, 4.454348, 39.658613], [4.496036, 3.817841, 24.742466], [4.496036, 3.817842, 32.698517], [4.496036, 3.817841, 40.654568], [4.518215, 3.945931, 0.52596], [0.688524, 0.044556, 26.205519], [0.688524, 0.044556, 34.16157], [0.688524, 0.044556, 42.117621], [2.143782, 2.999099, 26.205519], [2.143782, 2.999098, 34.16157], [2.143782, 2.999098, 42.117621], [1.102606, 1.56898, 28.720492], [1.102606, 1.56898, 36.676543], [1.102606, 1.56898, 44.632594], [3.843235, 0.932473, 27.724536], [3.843235, 0.932473, 35.680587], [3.843235, 0.932472, 43.636638], [1.755407, 4.454348, 28.664527], [1.755407, 4.454348, 36.620578], [1.755407, 4.454348, 44.576629], [4.496036, 3.817842, 27.668571], [4.496036, 3.817841, 35.624622], [4.496036, 3.817841, 43.580673], [4.910118, 5.342265, 22.227493], [4.910118, 5.342264, 30.183544], [4.910118, 5.342264, 38.139595], [4.910118, 5.342264, 46.095646], [3.45486, 2.387722, 30.183544], [3.45486, 2.387722, 38.139595], [3.45486, 2.387722, 46.095646], [5.620821, 5.51491, 24.216506], [5.620821, 5.51491, 32.172557], [5.620821, 5.51491, 40.128608], [2.799321, 2.69341, 24.216506], [2.799321, 2.69341, 32.172557], [2.799321, 2.69341, 40.128608], [2.8215, 2.8215, -0.0], [5.620821, 5.514911, 28.194532], [5.620821, 5.51491, 36.150583], [5.620821, 5.51491, 44.106634], [2.799321, 2.69341, 28.194532], [2.799321, 2.69341, 36.150583], [2.799321, 2.69341, 44.106634], [2.859881, 5.223154, 26.205519], [2.859881, 5.223154, 34.16157], [2.859881, 5.223154, 42.117621], [5.540757, 2.475506, 26.205519], [5.540757, 2.475506, 34.16157], [5.540757, 2.475506, 42.117621], [2.738761, 0.163667, 22.227493], [2.738761, 0.163667, 30.183544], [2.738761, 0.163667, 38.139595], [2.738761, 0.163667, 46.095646], [0.057885, 2.911314, 30.183544], [0.057885, 2.911314, 38.139595], [0.057885, 2.911315, 46.095646]]}, "structure_after_relaxing_A": {"symbols": ["O", "O", "O", "O", "O", "O", "O", "O", "O", "O", "O", "O", "O", "O", "O", "O", "O", "O", "O", "O", "O", "O", "O", "O", "O", "O", "O", "O", "O", "O", "O", "O", "O", "Hf", "Hf", "Hf", "Ti", "Ti", "Ti", "Ti", "Ti", "Hf", "Hf", "Hf", "Sr", "Sr", "Sr", "Pb", "Pb", "Pb", "Sr", "Sr", "Pb", "Pb", "Pb", "O", "O", "O", "O", "O", "O", "O", "O", "O", "O", "O", "O", "O", "O", "O", "O", "O", "O", "O", "O", "O", "O", "O", "O", "O", "O", "O", "O", "O", "O", "O", "O", "O", "O", "O", "O", "O", "O", "O", "Sc", "Sc", "Sc", "Sc", "Sc", "Sc", "Sc", "Sc", "Sc", "Sc", "Sc", "Sc", "Sc", "Y", "Y", "Y", "Bi", "Bi", "Bi", "Y", "Y", "Y", "Y", "Bi", "Bi", "Bi"], "cell": [[5.643, 0.0, 0.0], [0.0, 5.643, 0.0], [-0.022179, -0.12809, 48.08466]], "positions": [[1.12016, 1.511577, 47.595633], [1.258388, 1.587866, 8.061154], [1.255962, 1.531381, 16.135695], [3.976914, 1.192937, 8.233331], [3.972323, 1.160741, 16.311756], [1.692522, 4.427706, 47.605576], [1.649956, 4.356907, 7.932119], [1.62546, 4.301925, 16.011345], [4.368482, 3.961978, 8.104296], [4.334842, 3.934552, 16.194113], [0.241767, 5.489022, 2.057747], [0.122115, 5.448227, 10.152921], [0.099795, 5.388982, 18.248232], [2.524344, 2.93893, 2.018161], [2.666688, 2.879399, 10.052124], [2.62412, 2.806233, 18.140275], [1.491897, 1.189786, 4.14655], [1.56271, 1.100373, 12.137897], [1.588441, 0.969988, 20.381336], [4.304376, 1.359976, 3.879875], [4.423616, 1.465093, 11.953189], [4.411812, 1.438251, 19.917518], [1.283138, 4.149597, 4.297263], [1.195189, 4.038173, 12.294986], [1.108116, 3.95348, 20.351112], [4.172132, 4.31425, 3.980843], [4.056095, 4.402893, 12.110278], [3.88041, 4.448663, 20.284254], [5.457119, 0.050754, 6.026704], [5.496689, 0.055039, 14.095254], [2.976264, 2.677729, 6.135223], [2.952117, 2.623868, 14.196051], [3.069817, 2.334766, 22.202615], [-0.073463, 0.026909, -0.020873], [5.634935, 5.596422, 8.082725], [5.620138, 5.553881, 16.173307], [2.813435, 2.774922, 8.082725], [2.796225, 2.729137, 16.156854], [5.64705, 5.635833, 4.066881], [5.630902, 5.573133, 12.124088], [5.613657, 5.567442, 20.248723], [2.805883, 2.784907, 4.055082], [2.809402, 2.751633, 12.124088], [2.790521, 2.742291, 20.203605], [2.798665, 5.591793, 2.139773], [2.807702, 5.575088, 10.117183], [2.797533, 5.558457, 18.204924], [0.027072, 2.92941, 2.107026], [0.02771, 2.811129, 10.092206], [0.013971, 2.792941, 18.151725], [2.833262, 5.617932, 6.052748], [2.811102, 5.571178, 14.130992], [5.609531, 2.793961, 6.103087], [5.591095, 2.692137, 14.155969], [5.597248, 2.730812, 22.301417], [1.004536, 1.684747, 24.053713], [1.102606, 1.56898, 31.646597], [1.10981, 1.563031, 39.591697], [3.858695, 0.893473, 24.542708], [3.843235, 0.932473, 32.642552], [3.856167, 0.939176, 40.595238], [3.832763, 1.000172, 0.213132], [1.865741, 4.523858, 23.691288], [1.755407, 4.454348, 31.702562], [1.754096, 4.448733, 39.645267], [4.539273, 3.810232, 24.630914], [4.496036, 3.817842, 32.698517], [4.49056, 3.825659, 40.652943], [4.659441, 3.818439, 0.161877], [0.724496, 0.021668, 26.214381], [0.688524, 0.044556, 34.16157], [0.711681, 0.037181, 42.094232], [2.170844, 3.037729, 26.205461], [2.143782, 2.999098, 34.16157], [2.144884, 2.998119, 42.100457], [1.125357, 1.562802, 28.711959], [1.102606, 1.56898, 36.676543], [1.15849, 1.518631, 44.64251], [3.855536, 0.952059, 27.691683], [3.843235, 0.932473, 35.680587], [3.887244, 0.941002, 43.607443], [1.723557, 4.426991, 28.710356], [1.755407, 4.454348, 36.620578], [1.779571, 4.452329, 44.5513], [4.458943, 3.877658, 27.611378], [4.496036, 3.817841, 35.624622], [4.510659, 3.817362, 43.570551], [5.233414, 5.662627, 22.149325], [4.906366, 5.350544, 30.182061], [4.910118, 5.342264, 38.139595], [4.94959, 5.336072, 46.06181], [3.460408, 2.389909, 30.180876], [3.45486, 2.387722, 38.139595], [3.438658, 2.401196, 46.044928], [5.75148, 5.486281, 24.241573], [5.620821, 5.51491, 32.172557], [5.629062, 5.51531, 40.116153], [2.77906, 2.674043, 24.243498], [2.799321, 2.69341, 32.172557], [2.795113, 2.693014, 40.12117], [2.865997, 2.847074, -0.0345], [5.620291, 5.507683, 28.204679], [5.620821, 5.51491, 36.150583], [5.667105, 5.516313, 44.053451], [2.842127, 2.712789, 28.199489], [2.799321, 2.69341, 36.150583], [2.784046, 2.686206, 44.077514], [2.942852, 5.229532, 26.178859], [2.859881, 5.223154, 34.16157], [2.883282, 5.218508, 42.111008], [5.632959, 2.437518, 26.14112], [5.540757, 2.475506, 34.16157], [5.523222, 2.475372, 42.103245], [2.971353, 0.067558, 22.199107], [2.7351, 0.167601, 30.184088], [2.738761, 0.163667, 38.139595], [2.728214, 0.18686, 46.073216], [0.094817, 2.911533, 30.169731], [0.057885, 2.911314, 38.139595], [0.009351, 2.93267, 46.1046]]}}, "run_times": ["r²SCAN relaxation of a strained layer in the DFT code, 4 runs (20 atoms): 61 to 149 s each on 16 vCPUs (AMD EPYC, Intel Xeon).", "r²SCAN bands and permittivity of a strained layer in the DFT code, 2 runs (20 atoms): 148 to 221 s each on 16 vCPUs (Intel Xeon).", "r²SCAN, HSE06, dielectric-dependent hybrid and spin–orbit levels of a strained layer in the DFT code, 2 runs (20 atoms): 316 to 575 s each on 16 vCPUs (Intel Xeon).", "r²SCAN relaxation of the superlattice (120 atoms): 1,064 s on 16 vCPUs (Intel Xeon)."]}